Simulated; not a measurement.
{"formula": "MnAuSb", "space_group": "F-43m", "property": "optical response and colour of a metal", "method": {"name": "r²SCAN", "program": "dft", "known_error": "In our tests on 21 metals, its reflectance near 633 nm missed the measured one by 4 percentage points in the median, but by 19 to 28 in copper, TiN and AuAl₂, and in an earlier test by 38 in VN."}, "notes": ["The spectrum is that of independent particles, without local fields or spin–orbit coupling. The free electrons' damping isn't calculated, but taken as 0.1 eV. The transitions between bands are smeared by 0.1 eV, and their lifetimes, which would smooth peaks and dips, are left out.", "A reflectance is a flat surface's at normal incidence, and the colour is that of its mirror reflection in daylight. They and ε are means over polarisations. The film is free-standing and has that mean ε, and the sunlight is AM1.5G. The sphere is far smaller than the wavelength, and a value for a range is a mean over photon energy.", "The remaining notes are on the crystal's structure and ground state.", "r²SCAN can give a metal moments that are too large, or that the real one lacks, and can choose the wrong order.", "r²SCAN's large moments on Mn made several metals' volumes over 5% too large in our tests."], "caution": "Some of these results are doubtful; see the notes after them.", "values": {"unscreened_plasma_energy_of_free_electrons_eV": null, "lowest_plasmon_eV": null, "interband_onset_eV": null, "reflectance_percent": {"450 nm": 50, "550 nm": 48, "633 nm": 47, "650 nm": 47}, "permittivity_at_633_nm": {"ε1": 9.8, "ε2": 19}, "interband_ε2": {"0.5 eV": 20, "0.75 eV": 16, "1 eV": 25, "1.25 eV": 25, "1.5 eV": 23, "2 eV": 19, "3 eV": 17, "5 eV": 9.0}, "colour_CIELAB": {"L*": 75, "a*": 0, "b*": -2, "C*": 2}, "sunlight_absorbed_by_an_opaque_piece_percent": 50, "daylight_through_a_10_nm_film_percent": 23, "width_of_hyperbolic_range_eV": null, "absorption_of_a_small_sphere_in_water_um2_per_um3": {"400 to 700 nm": 11, "700 to 1350 nm": 3.9}, "mean_interband_ε2_from_800_to_2500_nm": 21}, "structure": {"cell": {"a": 6.415}, "sites": [["Mn", "4a", 0, 0, 0], ["Au", "4c", 0.25, 0.25, 0.25], ["Sb", "4b", 0.5, 0.5, 0.5]], "relaxed_in": "r²SCAN", "starting_structure": "a measured one from the Crystallography Open Database"}, "ground_state": {"method": "r²SCAN", "program": "dft", "energy_above_hull_meV_per_atom": 35, "magnetic_order": "antiferromagnetic"}, "notes_on_the_results": {"notes": ["In this method it is a semimetal, whose few free carriers depend on how the Fermi level is smeared. Their plasma energy comes out about 1.1 eV, which is too rough to count as a value, and the plasmon gets none either.", "Up to 8 eV, the mean ε₂ of the transitions between bands has a local peak of 26 at 1.2 eV. It is already over 1 at 0.3 eV, the lowest energy that is looked at, so no onset is given.", "The absorption of a small sphere of it in water has no strong, clear peak between 0.5 and 5 eV, but rises to 60 μm² per μm³ by 5 eV. The sphere's plasmon needs ε₁ near −3.5 and a small ε₂.", "From 2.98 eV to 3.18 eV, ε₁ is negative for one polarisation and positive for another, and that is the widest of several such stretches. But to count as hyperbolic it has to be larger in size than ε₂ in both, and no such range is 0.05 eV wide. Within that stretch it comes nearest at 3.08 eV, where ε is −0.32 + 17i along c and 3.0 + 16i along a.", "r²SCAN puts the filled d bands of Au too high, so any transitions from them begin too low, in a true metal by some tenths of an eV. These are the figures of the magnetic order that is given, and can change much with that order. The plasma energy and colour can be far off if the moments are false. Its magnetic order, with its orbitals, has less symmetry than the structure, and so adds to any difference between polarisations. Domains, or warmth, would average that part out.", "The order of its spins splits polarisations that the structure makes alike, so its contrast between polarisations and any hyperbolic range may owe something to that order, and aren't given as values.", "The remaining notes are on the crystal's structure and ground state.", "In its magnetic order, a distortion strains the crystal by up to 0.9%, which is averaged out in the structure that is given."]}, "run_times": {"this_property": ["r²SCAN single point with independent-particle optics (12 atoms, 864 k-points, 95 empty bands, spin-polarised): 65 min on 16 vCPUs (AMD EPYC)."]}}